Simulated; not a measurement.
{"formula": "V2WO8", "space_group": "Cm", "property": "point defect", "of": {"defect": "interstitial W"}, "method": {"name": "HSE06 supercell at one k-point, with the atoms held where r²SCAN left them after a search in PBEsol, and corrected for its size", "program": "VASP 6.6.1, with our DFT code for the band gap and the permittivities, and pydefect 0.10.1 for the correction"}, "notes": ["Charges from +6 to +2 were calculated, in a supercell of 99 atoms whose images lie 11.0 Å apart. There, at one mean-value k-point, away from Γ, VASP relaxed eight defect structures with PBEsol, and then, with r²SCAN, the best at each charge that the defect held. A relaxation stops, often at its first step in the second functional, once it is predicted to gain under 4 meV more in the first or 8 meV in the second, and that gain is counted. One that runs out of steps may have up to 50 meV left. The size correction (after Kumagai and Oba) uses a static permittivity of 6 to 127 by axis.", "Each charge's spin was chosen at a k-point that splits degenerate levels, and in PBEsol unless another came close there, so a higher one may be the true one. Only its likeliest places were calculated, so a lower one may have been missed. Only the nearest neighbours are listed, so longer bonds may be left out.", "In such a compound of V and W, HSE06's gap may be too wide as well as too narrow, and the levels' depths err with it.", "The remaining notes are on the crystal's structure and ground state.", "The gap in r²SCAN is typically 20 to 30% too narrow, by our tests."], "caution": "Some of these results are doubtful; see the notes after them.", "values": {"host_band_gap_eV": 2.67, "stable_charges": null, "transition_levels": [{"charges": "+6/+5", "above_valence_band_eV": 1.9, "below_conduction_band_eV": 0.76}, {"charges": "+5/+4", "above_valence_band_eV": null, "below_conduction_band_eV": null}, {"charges": "+4/+3", "above_valence_band_eV": null, "below_conduction_band_eV": null}, {"charges": "+3/+2", "above_valence_band_eV": null, "below_conduction_band_eV": null}, {"charges": "+2/+1", "above_valence_band_eV": null, "below_conduction_band_eV": null}, {"charges": "+1/0", "above_valence_band_eV": null, "below_conduction_band_eV": null}]}, "structure": {"cell": {"a": 18.967, "b": 3.665, "c": 4.107, "beta": 90.12}, "sites": [["V", "2a", 0, 0, 0], ["V", "2a", 0.3792, 0, 0.2066], ["W", "2a", 0.1899, 0, 0.0252], ["O", "2a", 0.0007, 0, 0.6158], ["O", "2a", 0.0908, 0, 0.0978], ["O", "2a", 0.1898, 0, 0.6052], ["O", "2a", 0.2884, 0, 0.1023], ["O", "2a", 0.3777, 0, 0.5907], ["O", "2a", 0.4806, 0, 0.0955], ["O", "2a", 0.6894, 0, 0.1147], ["O", "2a", 0.8981, 0, 0.112]], "relaxed_in": "r²SCAN", "starting_structure": "a calculated one from the Alexandria database"}, "ground_state": {"method": "r²SCAN", "program": "our DFT code", "energy_above_hull_meV_per_atom": 25, "magnetic_order": "none"}, "notes_on_the_results": {"notes": ["VASP then ran HSE06 on two of the defect's structures and on the perfect cell, with the atoms held. Those are the states that were stable in r²SCAN or might become so, with any other spin that lay lowest in PBEsol but that neither of the two could hold, and the hybrid hasn't tested any other charge. The valence-band top is the perfect cell's highest level, moved by r²SCAN's step from its k-point to the true top, and the gap of 2.7 eV is HSE06's by our DFT code. These values leave out spin–orbit coupling, which hardly changes the ground state's gap.", "As the Fermi level rises through the gap, the defect's charge seems to go from +6 to +5, then +4, then +3, then +2, then +1, then 0. (+6/+5) lies 1.90 eV above the valence-band top and 0.76 eV below the conduction-band bottom. (+5/+4) isn't settled: at a charge of +4, a further electron may well be held like the one before it, but this method can't show by how much. (+4/+3) isn't settled: at a charge of +4, a further electron may well be held like the one before it, but this method can't show by how much. (+3/+2) isn't settled: at a charge of +3, a further electron may well be held like the one before it, but this method can't show by how much. (+2/+1) isn't settled: at a charge of +2, a further electron may well be held like the one before it, but this method can't show by how much. (+1/0) isn't settled: at a charge of +1, a further electron may well be held like the one before it, but this method can't show by how much. It isn't known whether the defect can turn negative.", "Counting from the valence-band top, the study from r²SCAN's energies, in the same gap, has (+6/+5) at 2.21 eV; (+5/+4) not settled; (+4/+3) not settled; (+3/+2) not settled; (+2/+1) not settled; (+1/0) not settled. That study's energy at a charge of +5 isn't plain r²SCAN's, whose self-interaction tends to spread a carrier. The trapped electron's energy is taken from its orbital, as calculated in the same structure without that carrier. Not all of that study's levels are settled.", "At a charge of +5, with one unpaired electron and 63% of the atoms' spin on one W, it has 8 O at 1.95 to 2.25 Å, and 4 O atoms have moved 0.8 to 0.9 Å towards it. At a charge of +6, it has 7 O at 1.87 to 2.25 Å, and 4 O atoms have moved 0.9 to 1.0 Å towards it.", "At a charge of +6, HSE06 leaves a force of 1.1 eV/Å, net of any in the perfect cell, on an atom, so that state might gain up to some tenths of an eV by relaxing. With self-interaction taken out, the study in r²SCAN traps an electron 0.45 eV from the conduction-band bottom, at a charge of +5. Methods can differ by half an eV or more on such a carrier, even on one structure.", "Where W has a partly filled d or f shell, its levels are less sure, since its structures and spins come from semilocal functionals, and a hybrid too can misplace such a shell. At a charge of +6 the correction for the cell's size is 1.2 eV. It takes the charge as a point, and hasn't been tested here at so high a charge, so what rests on that state is less sure than usual."], "on_the_method": {"known_error": "This sort of defect wasn't checked systematically, but donors' levels deeper than 0.1 eV were 0.3 eV from measured ones on average, and anion vacancies' 0.5 eV."}}, "run_times": {"this_property": ["Our DFT code, r²SCAN single point (11 atoms, 60 k-points): 7 s on 4 vCPUs (AMD EPYC).", "Our DFT code, HSE06 single point with band energies (11 atoms, 64 k-points, bands at 5 k-points): 89 s on 16 vCPUs (AMD EPYC).", "Our DFT code, r²SCAN single point with band energies (11 atoms, 189 k-points, bands at 4 k-points): 16 s on 4 vCPUs (AMD EPYC).", "Our DFT code, r²SCAN DFPT Γ-point phonons, permittivity and Born charges with their ground state (11 atoms, 100 k-points, further k-points of its own for the field's response): 35 s on 16 vCPUs (AMD EPYC).", "Our DFT code, r²SCAN DFPT Γ-point phonons with their ground state (11 atoms, 432 k-points): 59 s on 16 vCPUs (AMD EPYC).", "pydefect, finite-size charge corrections, 19 runs: 2 to 9 s each on 4 vCPUs (Intel Xeon), summing to 72 s.", "Its runs, timed or not, include those on the perfect crystal, and the semilocal search for the defect's structures."]}}